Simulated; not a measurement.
{"formula": "MnTiO3", "space_group": "C2/m", "property": "band gap", "method": {"name": "HSE06, without phonons or spin–orbit coupling", "program": "our DFT code", "known_error": "In our tests on 44 magnetic insulators of 3d metals, HSE06 missed the measured gap, mostly an edge of absorption, by 0.7 eV on average, and was usually too wide."}, "notes": ["Whether the gap is direct is judged in the zone of the magnetic cell, which is twice as large as the crystal's primitive cell and folds its bands.", "Excitations within a partly filled d shell can absorb light far below this gap.", "The remaining notes are on the crystal's structure and ground state.", "r²SCAN+U can choose the wrong magnetic order, or give one to a crystal that really has none."], "caution": "The crystal's structure or ground state is in some doubt; see the notes after the results.", "structure": {"cell": {"a": 11.527, "b": 3.377, "c": 6.071, "beta": 97.27}, "sites": [["Mn", "4i", 0.1387, 0, 0.3697], ["Ti", "4i", 0.3827, 0, 0.1197], ["O", "4i", 0.1611, 0, 0.9952], ["O", "4i", 0.3247, 0, 0.3877], ["O", "4i", 0.4616, 0, 0.7814]], "relaxed_in": "r²SCAN+U (U = 1.7 eV on Mn and 1.4 eV on Ti)", "starting_structure": "a calculated one from the Alexandria database"}, "values": {"band_gap_eV": 3.74, "gap_type": "indirect, but nearly direct", "least_direct_gap_eV": 3.76, "sizes_of_the_largest_moments_within_atomic_spheres_μB": {"Mn": 4.21}}, "measured": ["Measured on MnTiO3 (trigonal, R-3): ordered moment 4.55 μB (for Mn, 4.2 K).", "Measured on TiMnO3 (R-3): ordered moment 4.55 μB (powder, for Mn, 4.2 K, neutron diffraction)."], "ground_state": {"method": "r²SCAN+U", "program": "our DFT code", "energy_above_hull_meV_per_atom": 78, "band_gap_eV": 2.8, "magnetic_order": "antiferromagnetic"}, "repeats": [{"of": "a hybrid functional", "report": ["VASP repeated HSE06 on the ground state's structure, at the same band edges, and found a gap of 3.73 eV. It ran on a coarse k-mesh. Its gap is corrected by the change in our DFT code's from that mesh to a finer one, which is under 0.01 eV and is included in that figure.", "Moments in HSE06: Mn 4.21 (4.19 before) μB, with a net moment of 0.00 μB per formula unit."], "run_times": {"this_calculation": ["Our DFT code, HSE06 single point with band energies (20 atoms, 4 k-points, bands at 3 k-points, spin-polarised): 14 s on 16 vCPUs (AMD EPYC)."]}}], "notes_on_the_results": {"notes": ["The remaining notes are on the crystal's structure and ground state.", "The crystal lies 78 meV per atom above another structure of this formula, a measured one (COD 9007384) in space group R-3."]}, "run_times": {"this_property": ["Our DFT code, HSE06 single point with band energies (20 atoms, 36 k-points, bands at 8 k-points, spin-polarised): 30 s on 16 vCPUs (AMD EPYC)."]}}